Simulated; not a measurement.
{"formula": "Rb2Tl2Se3", "space_group": "C2/m", "property": "band gap", "method": {"name": "HSE06, without phonons or spin–orbit coupling, but for the values that name the coupling", "program": "dft", "known_error": "In our tests on 27 semiconductors to which it gave under 1 eV, HSE06 missed the measured gap by 0.2 eV on average."}, "notes": ["HSE06's band edges were sought on its k-mesh, at points where the ground state's bands lie at or near their edges, and where its own levels pointed to a narrower gap. So a place that symmetry doesn't fix is usually taken from those bands, and is only rough.", "The change that spin–orbit coupling makes to the gap is from HSE06 made self-consistent with it.", "Coordinates of k are in the reciprocal axes of the conventional cell."], "values": {"band_gap_eV": 0.68, "gap_type": "indirect", "valence_top_at": "near k = (0.75, 0.23, 0.1)", "conduction_bottom_at": "near k = (0.25, 0, 0.08)", "least_direct_gap_eV": 1.01, "least_direct_gap_at": "near k = (0.33, 0, 0.13)", "band_gap_with_spin_orbit_eV": 0.66, "least_direct_gap_with_spin_orbit_eV": 0.99}, "structure": {"cell": {"a": 16.483, "b": 4.578, "c": 7.827, "beta": 115.8}, "sites": [["Rb", "4i", 0.3962, 0, 0.1591], ["Tl", "4i", 0.1698, 0, 0.2998], ["Se", "2a", 0, 0, 0], ["Se", "4i", 0.2161, 0, 0.6935]], "relaxed_in": "r²SCAN+rVV10", "starting_structure": "a calculated one from the Alexandria database"}, "ground_state": {"method": "r²SCAN+rVV10", "program": "dft", "energy_above_hull_meV_per_atom": 74, "band_gap_eV": 0.46, "band_gap_with_spin_orbit_eV": 0.45, "magnetic_order": "none"}, "run_times": {"this_property": ["HSE06 single point with band energies, 3 runs (7 atoms): from 7 s (16 k-points, bands at 3 k-points) to 29 s (72 k-points, bands at 1 k-point) on 16 vCPUs, summing to 49 s.", "HSE06+SOC single point with band energies (7 atoms, 16 k-points, bands at 3 k-points): 83 s on 16 vCPUs (Intel Xeon).", "Together these used 35 vCPU-minutes."]}}